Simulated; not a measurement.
{"series": "Capture at the levels of Te_Si in silicon", "what_changes": "the charge", "about": "These values are gathered from the members' own records, and the series may have further members that aren't given here. A pair of members is compared in the methods that have both. The methods disagree on it if two put it in opposite orders, each by more than any stated margin, and it's otherwise too close to tell if one is within that margin. Signs are counted likewise. A percentage is null where the mean size is within the margin. Agreement between methods doesn't show that they're right.", "quantities": [{"quantity": "the level above the valence band, in eV", "methods_and_checks": ["DFT, in supercells of 120 to 224 sites, with the screened hybrid HSE06, r²SCAN with 1/ε∞ of exact exchange (DD-r²SCAN), the middle-range hybrid HISS and plain r²SCAN. Each has its own band edges and its own curves, along the line between the two charges' minima. A small v is a vacancy. HSE06's levels passed their lab check, missing 55 measured ones, mostly in Si, Ge and GaN, by 0.13 eV on average (10% of the gap), while HISS's and r²SCAN's failed it. HSE06's differences within a host missed by 0.14 eV, nearly their own mean size, its only three in oxides were about 0.4 eV too shallow, and no gate oxide or silicon nitride was checked."], "members": [{"member": "(+2/+1)", "DD-r²SCAN": 0.67, "HISS": 1.01, "r²SCAN": 0.39}, {"member": "(+1/0)", "HSE06": 1.01, "DD-r²SCAN": 0.97, "HISS": 1.3, "r²SCAN": 0.67}]}, {"quantity": "the mean of the two charges' relaxation energies, in eV", "methods_and_checks": ["DFT, in supercells of 120 to 224 sites, with the screened hybrid HSE06, r²SCAN with 1/ε∞ of exact exchange (DD-r²SCAN), the middle-range hybrid HISS and plain r²SCAN. Each has its own band edges and its own curves, along the line between the two charges' minima. A small v is a vacancy. These missed their lab check: 20 in HSE06, mostly in GaN, were too large by 0.17 eV on average (53% of their mean), as an offset and not a factor, though changes within a host were good to 28%."], "members": [{"member": "(+2/+1)", "HSE06": 0.03, "DD-r²SCAN": 0.03, "HISS": 0.03, "r²SCAN": 0.02}, {"member": "(+1/0)", "HSE06": 0.02, "DD-r²SCAN": 0.02, "HISS": 0.01, "r²SCAN": 0.01}], "agreement": {"margin": 0.03, "all methods": {"on_each_member's_sign": {"agree": 0, "disagree": 0}, "on_each_pair's_order": {"agree": 0, "disagree": 0}}, "DD-r²SCAN against HSE06": {"on_each_member's_sign": {"agree": 0, "disagree": 0}, "on_each_pair's_order": {"agree": 0, "disagree": 0}, "mean_difference": 0.0, "mean_absolute_difference_as_percent_of_the_mean_size": null, "mean_absolute_difference_in_changes_between_members_as_percent_of_their_mean_size": null}, "HISS against HSE06": {"on_each_member's_sign": {"agree": 0, "disagree": 0}, "on_each_pair's_order": {"agree": 0, "disagree": 0}, "mean_difference": -0.005, "mean_absolute_difference_as_percent_of_the_mean_size": null, "mean_absolute_difference_in_changes_between_members_as_percent_of_their_mean_size": null}, "r²SCAN against HSE06": {"on_each_member's_sign": {"agree": 0, "disagree": 0}, "on_each_pair's_order": {"agree": 0, "disagree": 0}, "mean_difference": -0.01, "mean_absolute_difference_as_percent_of_the_mean_size": null, "mean_absolute_difference_in_changes_between_members_as_percent_of_their_mean_size": null}}}, {"quantity": "the classical barrier to capturing an electron, in eV, where the level is in the gap and the curves give one under 2.5", "methods_and_checks": ["DFT, in supercells of 120 to 224 sites, with the screened hybrid HSE06, r²SCAN with 1/ε∞ of exact exchange (DD-r²SCAN), the middle-range hybrid HISS and plain r²SCAN. Each has its own band edges and its own curves, along the line between the two charges' minima. A small v is a vacancy. These missed their lab check: half of 16 in HSE06 were 0.12 to 2.3 eV where the measured activation energy is under 0.09, so a high one doesn't show that the real capture is slow."], "members": [{"member": "(+2/+1)", "note": "HSE06's rests on an extended curve."}, {"member": "(+1/0)", "note": "HSE06's, DD-r²SCAN's and HISS's rest on an extended curve."}]}]}